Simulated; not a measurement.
{"formula": "LaMn7O12", "space_group": "C2/m", "property": "magnetic moments under pressure", "method": {"name": "r²SCAN+U (U = 1.7 eV on Mn), from cells of slightly less and more volume with the shape and atoms relaxed, at 0 K", "program": "dft", "known_error": "In our tests of r²SCAN on three strongly magnetic metals, the net moment's fall with pressure was within 12% of the measured one in two of them, but three times too small in YFe₂, and in 29 crystals whose d ln m/d ln V was 1 or more, another meta-GGA found no magnetic order in half, and typically differed by a factor of two in the rest."}, "notes": ["The remaining notes are on the crystal's structure and ground state.", "r²SCAN+U can choose the wrong magnetic order, or give one to a crystal that really has none."], "caution": "Some of these results are doubtful; see the notes after them.", "structure": {"cell": {"a": 10.565, "b": 7.473, "c": 7.477, "beta": 134.61}, "sites": [["La", "2a", 0, 0, 0], ["Mn", "2b", 0, 0.5, 0], ["Mn", "2c", 0, 0, 0.5], ["Mn", "2d", 0, 0.5, 0.5], ["Mn", "4e", 0.25, 0.25, 0], ["Mn", "4f", 0.25, 0.25, 0.5], ["O", "4i", 0.1726, 0, 0.8651], ["O", "4i", 0.1776, 0, 0.4879], ["O", "8j", 0.0081, 0.3096, 0.8327], ["O", "8j", 0.1905, 0.3242, 0.6874]], "relaxed_in": "r²SCAN+U (U = 1.7 eV on Mn)", "starting_structure": "a calculated one from the Materials Project"}, "values": {"log_moment_slope_with_log_volume": null, "hydrostatic_bulk_modulus_GPa": null}, "ground_state": {"method": "r²SCAN+U", "program": "dft", "energy_above_hull_meV_per_atom": 7, "magnetic_order": "ferromagnetic", "kind_of_order_is_decided_in_this_method": false}, "notes_on_the_results": {"notes": ["Under pressure the cell's shape doesn't follow smoothly, so the numbers that follow may be far off, and don't count as results. With 2% less and more volume (steps of 0.02 in ln V), and the shape and atoms relaxed, in the same magnetic order, the pressure changes by +3.96 and −3.57 GPa, which is a bulk modulus of 188 GPa. Each 1% of volume changes a by 0.23%, b by 0.23% and c by 0.32%, and the angles too. The integral of the spin density's size, which is 1.48 μB per atom, changes by −0.34% when squeezed and by +0.25% when stretched, so d ln m/d ln V is 0.15. The net moment doesn't change.", "Its elastic constants didn't settle whether the structure is mechanically stable, and these results are for it with its symmetry kept.", "The remaining notes are on the crystal's structure and ground state.", "The crystal comes out as a metal with its U, which suits insulators: a U favours moments, and an order of charges or orbitals that would open a gap can be missed."]}, "run_times": {"this_property": ["r²SCAN+U relaxation in a fixed cell, 9 runs (20 atoms, 448 k-points, spin-polarised): from 77 s (3 steps) to 2.1 min (6 steps) on 16 vCPUs (AMD EPYC), summing to 16 min."]}}